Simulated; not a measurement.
{"formula": "LiBH4", "space_group": "Pnma", "property": "relaxed structure and ground state", "method": {"name": "rVV10", "program": "VASP 6.6.1", "in_general": "The crystal is relaxed with density functional theory in VASP, a plane-wave PAW code, using rVV10, a nonlocal van der Waals functional, with spin. DFT starts from a learned potential's guess (PET-MAD or PET-OMat) where that lies near the starting structure, and from the starting structure too where the guess goes far. A few collinear magnetic orders are tried wherever a moment survives, and the relaxation keeps the starting symmetry unless such an order lowers it. All this is at 0 K, for perfectly ordered crystals, without zero-point energy, spin–orbit coupling or a Hubbard U. VASP gives the energies, forces and stresses, and our own optimiser moves the atoms and the cell, with the stress corrected for the finite cutoff."}, "values": {"volume_Å3_per_atom": 8.28, "density_g_per_cm3": 0.73, "formation_energy_eV_per_atom": -0.379, "band_gap_eV": 6.78, "least_direct_gap_eV": 6.79, "magnetic_order": "none"}, "structure": {"cell": {"a": 6.915, "b": 4.353, "c": 6.606}, "sites": [["Li", "4c", 0.16, 0.25, 0.1118], ["B", "4c", 0.3009, 0.25, 0.4337], ["H", "4c", 0.3978, 0.25, 0.2778], ["H", "4c", 0.4074, 0.25, 0.5813], ["H", "8d", 0.1962, 0.0241, 0.4335]], "relaxed_in": "rVV10", "starting_structure": "a calculated one from the Materials Project", "before_relaxation": {"space_group": "Pnma", "cell": {"a": 6.951, "b": 4.338, "c": 6.62}, "sites": [["Li", "4c", 0.1598, 0.25, 0.1091], ["B", "4c", 0.3035, 0.25, 0.4283], ["H", "4c", 0.3998, 0.25, 0.2741], ["H", "4c", 0.4082, 0.25, 0.5756], ["H", "8d", 0.199, 0.0253, 0.4274]]}}, "notes_on_the_results": {"notes": ["Relaxed LiBH₄: space group Pnma, 24 atoms in the primitive cell, 8.28 Å³ per atom, 0.73 g/cm³", "Neighbours: Li has 9 H at 1.95 to 2.35 Å. B has 4 H (3 at 1.22 and 1 at 1.23 Å). H1 has 1 B at 1.23 Å and 2 Li at 1.95 and 1.98 Å. H2 has 1 B at 1.22 Å and 3 Li (1 at 2.16 and 2 at 2.23 Å). H3 has 1 B at 1.22 Å and 2 Li at 1.95 and 2.35 Å. The shortest Li–B distance is 2.34 Å and Li–Li 3.44 Å.", "Formation energy: −0.379 eV per atom, from bcc Li (space group Im-3m), α-rhombohedral B (space group R-3m) and H₂ molecules.", "Magnetism: no moments survive from a start with parallel spins.", "Band gap (rVV10): 6.78 eV, indirect, from Γ to a point near k = (0, 0, 0.17). At their nearest, the two edges' k-points lie 0.16 Å⁻¹ apart. The least direct gap is 6.79 eV, at a point near k = (0, 0, 0.08). Here k is in the reciprocal axes of the conventional cell."]}, "run_times": {"this_calculation": ["VASP, rVV10 single point, 2 runs (24 atoms): 31 s (120 k-points) and 44 s (24 k-points, spin-polarised, light settings) on 32 vCPUs (AMD EPYC).", "The learned potential PET-OMat, finite-difference Hessian to precondition DFT's relaxation (24 atoms): 11 s on 4 vCPUs (Intel Xeon).", "VASP, rVV10 relaxation (24 atoms, 24 k-points, 5 steps): 79 s on 32 vCPUs (AMD EPYC).", "VASP, rVV10 single point with band energies (24 atoms, 48 k-points, bands at 106 k-points): 57 s on 32 vCPUs (Intel Xeon).", "Together these used 1.9 vCPU-hours."]}}